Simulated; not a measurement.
{"formula": "YPdGe3", "space_group": "P2/m", "property": "Bader charges", "method": {"name": "r²SCAN, with Bader's analysis of the density", "program": "our DFT code", "known_error": "In our tests on over 100 crystals, our DFT code's and VASP's mean charges of an element differed by 0.01 e in the median, and by about 0.3 e at most, in perchlorates, where our DFT code's match a calculation with all the electrons."}, "notes": ["Sites are numbered by element in the order of the structure's list, and are given only where an element's atoms differ by 0.05 e or more.", "A Bader charge is not an oxidation state: in a salt it's usually smaller, and in an alloy it also counts how the atoms share the space.", "Our own script averages the atoms' charges, and gives any maximum of the density on a bond between two like atoms of a non-metal or metalloid to those atoms.", "Electrons between the atoms, as in an electride, count as an atom's unless the density has a maximum there."], "structure": {"cell": {"a": 4.28, "b": 4.107, "c": 11.316, "beta": 100.7}, "sites": [["Y", "2m", 0.1722, 0, 0.3388], ["Pd", "2n", 0.355, 0.5, 0.7733], ["Ge", "2m", 0.4752, 0, 0.107], ["Ge", "2n", 0.0707, 0.5, 0.1107], ["Ge", "2n", 0.2789, 0.5, 0.5568]], "relaxed_in": "r²SCAN", "starting_structure": "a calculated one from the Alexandria database"}, "values": {"mean_charges_e": {"Y": 1.73, "Pd": -0.92, "Ge": -0.27}, "charges_of_unlike_sites_e": {"Ge1": -0.02, "Ge2": 0.0, "Ge3": -0.79}, "mean_basin_volumes_Å3": {"Y": 16.2, "Pd": 20.6, "Ge": 20.3}}, "ground_state": {"method": "r²SCAN", "program": "our DFT code", "energy_above_hull_meV_per_atom": 46, "magnetic_order": "none"}, "run_times": {"this_property": ["Our DFT code, r²SCAN single point with Bader charges (10 atoms, 480 k-points): 14 s on 16 vCPUs (AMD EPYC)."]}}